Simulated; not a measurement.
{"fragment": "Ti(CH3NCH2)(N(CH3)2)2Cp", "formula": "TiC11H22N3", "abbreviations": {"Cp": "cyclopentadienyl, C5H5"}, "face": "C49-TiSi₂(021)", "about": "Part of a network of reactions for the thermal atomic layer deposition of TiSi2 on itself. The slab was cut from the crystal at rev-vdW-DF2's lattice (a = 3.537, b = 13.585, c = 3.572 Å), and is 8.6 Å thick, with its lowest 56% of atoms held and Si outermost. In rev-vdW-DF2 it had the lowest surface energy, by only 0.1%, of 34 endings of 9 low-index faces that aren't polar, each in its smallest cell, at chemical potentials midway between those of the film's equilibria with its two neighbouring solids. In rev-vdW-DF2's tests of this slab with Cl, CO and an adatom, a finer k-mesh than the energies' moved an energy of adsorption by up to 0.010 eV (0.7%), a wider cell (where the site was the same) by 0.01 eV (0.8%), and more held layers by 0.04 eV (3.3%), where the percentages are of those energies' mean size. By rev-vdW-DF2's static energies this ending would take up more Si even at the film's Si-poor limit, so a lone fragment here binds to a face that would probably be partly covered. The solid TiSi2 of a cycle's reactions is the usual form, against which this one's static energy is -0.015 eV an atom in rev-vdW-DF2. The film is taken to be this form of the crystal, though it may grow in another, or be amorphous.", "method": "Plane-wave PAW DFT. rev-vdW-DF2 made the structures and vibrations, from starts that learned potentials proposed, and r²SCAN+rVV10, optB88-vdW and RPBE are single points on those structures. optB88-vdW is close kin to rev-vdW-DF2, so their agreement shows little, and RPBE has no dispersion, so it binds large fragments too weakly. A star marks what is adsorbed. Each fragment is alone in its cell on a clean face, where a film that grows is crowded and rough. Energies are electronic, with no zero-point energy unless they say so. The slab is Ti42Si84, with its lowest 70 atoms held, in a cell of 1.90 nm² by 27.5 Å, with a dipole correction. Its k-mesh is 2×2 shifted for structures and 2×2 shifted for energies, which are extrapolated from a Gaussian smearing of 0.2 eV. Each energy had a search for lower electronic states. rev-vdW-DF2's also tested for a magnet, and the other methods have spin only where it found one. Free molecules and solids were relaxed in rev-vdW-DF2 too, in cells and meshes of their own, and each method has one cutoff for them and the slab. Atoms count as bonded within 1.22 times the sum of their covalent radii plus 0.1 Å, and hollows of different stacking aren't told apart. Wavenumbers are with the slab held still, so by the reduced mass the stretch of a bond to one of its atoms is too low, by up to about half where that atom is much the lighter.", "search": "The learned potential PET-MAD relaxed 112 starts, which were made by docking it at random sites. It then tried 96 changes to the lowest. Another learned potential relaxed 144 more starts. DFT relaxed 4 of the proposed structures.", "known_errors": ["Against 9 binding energies of H, O and small molecules on Ru, Rh and Ir, derived from measurements, the mean absolute error was 0.33 eV (29% of the mean size) in rev-vdW-DF2, 0.49 (43%) in r²SCAN+rVV10, 0.33 (29%) in optB88-vdW and 0.29 (25%) in RPBE. In rev-vdW-DF2, all of them were too strong. RPBE's error is mostly that of NH₃ and two alkanes, which it binds too weakly or not at all. In rev-vdW-DF2, 7 differences between them of over 0.2 eV (0.61 on average) were 25% off, and 100% had the right sign. So rev-vdW-DF2 missed our pass mark (0.2 eV and 25%, with differences under 50% off and 85% right in sign). Trends between faces are barely tested. No measured case had a halogen, a precursor or a large ligand, or was on Mo or a compound.", "In all 26 whole reactions that were checked against tabulated enthalpies (of metal halides, carbonyls and RuO₄), all four methods put the way from the gaseous precursor to the film too far uphill, by a mean 1.6 to 1.9 eV a molecule (47% to 57% of the mean size). Their spread doesn't show this error, and how it's shared among the steps is unknown.", "A random 75 early fragments were searched again, about three times as hard and from another seed. In rev-vdW-DF2 that found a state over 0.1 eV lower (3% of a mean formation energy) in 6 of them, by at most 0.8 eV. The larger ones among them had had about 50 to 65 starts on PET-MAD, where later ones have 112."], "first_starts_that_became_something_else_on_PET-MAD": {"Ti(CH3NCH2)(N(CH3)2)(Cp)* + N(CH3)2*": 21, "Ti(N(CH3)2)2(Cp)* + CH3NCH2*": 5}, "formation_energy_eV": {"reaction": "Ti(solid) + 11 CH4(g) + 3 NH3(g) → Ti(CH3NCH2)(N(CH3)2)2(Cp)* + 15.5 H2(g)", "rev-vdW-DF2": 8.24, "r²SCAN+rVV10": 9.35, "optB88-vdW": 7.84, "RPBE": 12.7, "range": "4.86 eV, 51% of their mean size (1.51 eV without RPBE)", "signs": "agree"}, "in_rev-vdW-DF2": {"bonded": "C to 1 Si; H to 1 Ti; N to 1 Si", "bonds_to_the_slab_Å": {"C2–Si(s)": [1.98], "H4–Ti(s)": [2.08], "N23–Si(s)": [1.98]}, "own_bonds_Å": {"Ti1–N5": 1.94, "C2–N5": 1.44, "N5–C6": 1.46, "Ti1–N14": 1.92, "C10–N14": 1.46, "N14–C15": 1.46, "Ti1–N23": 2.26, "C19–N23": 1.49, "N23–C24": 1.49, "Ti1–C28": 2.44, "Ti1–C30": 2.43, "C28–C30": 1.41, "Ti1–C32": 2.41, "C30–C32": 1.43, "Ti1–C34": 2.42, "C32–C34": 1.41, "Ti1–C36": 2.41, "C28–C36": 1.42, "C34–C36": 1.42}, "bader_charge_e": -0.73, "bader_charges_e": {"Ti1": 1.85, "C2": -0.28, "N5": -1.08, "C6": 0.31, "C10": 0.34, "N14": -1.08, "C15": 0.3, "C19": 0.28, "N23": -1.3, "C24": 0.28, "C28": -0.12, "C30": -0.14, "C32": -0.15, "C34": -0.11, "C36": -0.14}, "work_function_eV": {"clean": 4.95, "with_it": 3.75}, "d_band_centre_of_the_bonded_atoms_when_clean_eV": 1.02, "largest_move_of_a_slab_atom_Å": 0.2, "poses_and_their_eV_above_it_on_the_structures_mesh": [["C to 1 Si; H to 1 Ti; N to 1 Si", 0.0], ["Ti to 2 Si and 1 Ti; C to 1 Si; N to 1 Ti; N to 1 Si (×2)", 0.07], ["C to 1 Si; N to 1 Si (×3)", 0.29]], "structure_Å": "Ti1 0.00 0.00 3.20; C2 -0.62 2.13 1.20; H3 -1.25 2.91 1.68; H4 -1.39 1.32 0.98; N5 0.35 1.57 2.11; C6 1.23 2.59 2.65; H7 1.89 2.18 3.43; H8 1.88 2.99 1.84; H9 0.66 3.44 3.07; C10 2.00 -1.92 4.43; H11 1.10 -2.36 4.86; H12 2.57 -2.72 3.92; H13 2.64 -1.55 5.26; N14 1.70 -0.85 3.49; C15 2.95 -0.31 2.96; H16 3.57 0.13 3.76; H17 2.76 0.44 2.18; H18 3.54 -1.12 2.48; C19 -0.39 -2.98 2.53; H20 0.69 -2.97 2.30; H21 -0.54 -3.14 3.61; H22 -0.85 -3.83 1.99; N23 -1.02 -1.70 2.11; C24 -2.47 -1.88 2.34; H25 -2.67 -2.12 3.40; H26 -2.86 -2.72 1.73; H27 -3.03 -0.98 2.07; C28 -0.22 -0.07 5.63; H29 0.52 -0.59 6.23; C30 -1.40 -0.62 5.09; H31 -1.74 -1.65 5.23; C32 -2.07 0.40 4.36; H33 -3.02 0.31 3.84; C34 -1.31 1.59 4.46; H35 -1.56 2.54 4.01; C36 -0.15 1.29 5.22; H37 0.65 1.98 5.46; Si(s) 0.04 3.07 -0.41; Ti(s) -1.37 0.82 -1.04; Si(s) -0.70 -1.41 0.18"}, "run_times": ["a search for a fragment's poses with the learned potential PET-MAD (163 atoms): 2,267 s on 16 vCPUs (Intel Xeon).", "relaxations with a learned potential, and not DFT (163 atoms): 51 s on one shared H100.", "rev-vdW-DF2 relaxation of a slab, 5 runs (126 to 163 atoms): 64 to 4,483 s each on 16 vCPUs (AMD EPYC, Intel Xeon).", "rev-vdW-DF2 single point on a slab, with a search for lower electronic states, 4 runs (126 to 163 atoms): 142 to 500 s each on 16 vCPUs (AMD EPYC, Intel Xeon).", "r²SCAN+rVV10 single point on a slab, with a search for lower electronic states, 2 runs (126 to 163 atoms): 318 to 576 s each on 16 vCPUs (Intel Xeon).", "optB88-vdW single point on a slab, with a search for lower electronic states, 2 runs (126 to 163 atoms): 98 to 140 s each on 16 vCPUs (AMD EPYC, Intel Xeon).", "RPBE single point on a slab, with a search for lower electronic states, 2 runs (126 to 163 atoms): 38 to 57 s each on 16 vCPUs (AMD EPYC).", "rev-vdW-DF2 force constants of an adsorbate by finite differences in the DFT code, 7 runs (163 atoms): 922 to 3,363 s each on 16 vCPUs (AMD EPYC, Intel Xeon)."]}